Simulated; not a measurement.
{"formula": "K2NiSe2", "space_group": "Immm", "property": "electric field gradients and quadrupole couplings", "method": {"name": "r²SCAN+rVV10", "program": "our DFT code", "known_error": "In our tests on 74 crystals, 83 quadrupole couplings of various elements lay typically 10% from the measured ones, and within 25% four times in five, though small ones can be far off."}, "notes": ["The gradients are for atoms at rest. Vzz is the tensor's principal value of largest size. A coupling is the size of eQVzz/h, for the isotope's tabulated quadrupole moment Q (Stone, IAEA, INDC(NDS)-0833, 2021).", "The gradient at Ni is less sure than the known error says. In our repeats of gradients over 0.3 × 10²¹ V/m² that passed our other checks, our DFT code's and VASP's sizes differed by over a quarter at 17 of 48 sites of Ni and 12 of 44 of Ir, against 4% of all others."], "caution": "The crystal's structure or ground state is in some doubt; see the notes after the results.", "structure": {"cell": {"a": 3.559, "b": 7.327, "c": 9.603}, "sites": [["K", "4i", 0, 0, 0.3056], ["Ni", "2b", 0, 0.5, 0.5], ["Se", "4g", 0, 0.2109, 0]], "relaxed_in": "r²SCAN+rVV10", "starting_structure": "a calculated one from the Alexandria database"}, "values": {"sites": {"K": {"Vzz_1e21_V_per_m2": 2.06, "asymmetry": 0.33, "Vzz_axis": "along a (towards a neighbouring K)", "isotope": "39K", "quadrupole_coupling_size_MHz": 3.01, "highest_NQR_line_MHz": 1.53}, "Ni": {"Vzz_1e21_V_per_m2": -13.5, "asymmetry": 0.01, "isotope": "61Ni", "quadrupole_coupling_size_MHz": 52.9, "highest_NQR_line_MHz": 26.5}, "Se": {"Vzz_1e21_V_per_m2": -15.1, "asymmetry": 0.19}}}, "ground_state": {"method": "r²SCAN+rVV10", "program": "our DFT code", "energy_above_hull_meV_per_atom": 0, "magnetic_order": "none"}, "notes_on_the_results": {"notes": ["The remaining notes are on the crystal's structure and ground state.", "Learned potentials relaxed some other structures of this formula and put them higher, and DFT didn't calculate them, so one may still be lower.", "At its size, the gap in r²SCAN+rVV10 is typically 20 to 40% too narrow, by our tests, and can be under half the real one."]}, "run_times": {"this_property": ["Our DFT code, r²SCAN+rVV10 single point with electric field gradients (5 atoms, 288 k-points): 14 s on 4 vCPUs (Intel Xeon)."]}}